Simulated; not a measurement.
{"formula": "La2YIr4Ge3", "space_group": "P-4m2", "property": "electric field gradients and quadrupole couplings", "method": {"name": "r²SCAN", "program": "dft", "known_error": "These runs use's own PAW data, which differ from the ground state's."}, "notes": ["The gradients are for atoms at rest. Vzz is the tensor's principal value of largest size. A coupling is the size of eQVzz/h, for the isotope's tabulated quadrupole moment Q (Stone, IAEA, INDC(NDS)-0833, 2021). A site's number counts its element's sites in the structure's order.", "Spin–orbit coupling is left out, which can move the gradients at and beside Ir. In our tests it moved some heavy elements' by next to nothing, and Bi's in Bi₂Se₃ by over half."], "caution": "Some of these results are doubtful; see the notes after them.", "structure": {"cell": {"a": 4.215, "c": 11.218}, "sites": [["La", "2g", 0, 0.5, 0.2666], ["Y", "1a", 0, 0, 0], ["Ir", "1c", 0.5, 0.5, 0.5], ["Ir", "1d", 0, 0, 0.5], ["Ir", "2g", 0, 0.5, 0.84], ["Ge", "1b", 0.5, 0.5, 0], ["Ge", "2g", 0, 0.5, 0.6191]], "relaxed_in": "r²SCAN", "starting_structure": "a calculated one from the Alexandria database"}, "values": {"sites": {"La": {"Vzz_1e21_V_per_m2": 7.79, "asymmetry": 0.67, "isotope": "139La", "quadrupole_coupling_size_MHz": 38.8, "highest_NQR_line_MHz": 7.91}, "Y": {"Vzz_1e21_V_per_m2": 5.79, "asymmetry": 0.0}, "Ir1": {"Vzz_1e21_V_per_m2": 11.6, "asymmetry": 0.0, "Vzz_axis": "along c", "isotope": "191Ir", "quadrupole_coupling_size_MHz": 229, "highest_NQR_line_MHz": 114}, "Ir2": {"Vzz_1e21_V_per_m2": 4.49, "asymmetry": 0.0, "Vzz_axis": "along c", "isotope": "191Ir", "quadrupole_coupling_size_MHz": 88.6, "highest_NQR_line_MHz": 44.3}, "Ir3": {"Vzz_1e21_V_per_m2": 41.1, "asymmetry": 0.19, "Vzz_axis": "at right angles to c", "isotope": "191Ir", "quadrupole_coupling_size_MHz": 811, "highest_NQR_line_MHz": 408}, "Ge1": {"Vzz_1e21_V_per_m2": 5.01, "asymmetry": 0.0, "isotope": "73Ge", "quadrupole_coupling_size_MHz": 23.7, "highest_NQR_line_MHz": 3.96}, "Ge2": {"Vzz_1e21_V_per_m2": -4.83, "asymmetry": 0.02, "isotope": "73Ge", "quadrupole_coupling_size_MHz": 22.9, "highest_NQR_line_MHz": 3.82}}}, "ground_state": {"method": "r²SCAN", "program": "dft", "energy_above_hull_meV_per_atom": 57, "magnetic_order": "none"}, "notes_on_the_results": {"notes": ["By Löwdin's projections in the DFT code, Ir1's d orbitals hold 8.09 electrons, and dxy + dx²−y² − (dxz + dyz)/2 − dz² is −0.21, with z along the axis of Vzz; Ir2's d orbitals hold 8.06 electrons, and dxy + dx²−y² − (dxz + dyz)/2 − dz² is −0.15, with z along the axis of Vzz; Ir3's d orbitals hold 8.16 electrons, and dxy + dx²−y² − (dxz + dyz)/2 − dz² is −0.09, with z along the axis of Vzz. These counts move charge from anions to cations, so they compare only between sites with like neighbours, and to about 0.03 electron. A positive imbalance makes Vzz more positive, but uneven p orbitals, which aren't counted, often outweigh it.", "The gradient at Ir1, Ir2 and Ir3 is less sure than the known error says.", "At La, Y, Ge1 and Ge2, a coarser mesh of k-points may change the gradient by up to a quarter, or by 0.04 × 10²¹ V/m² where it is small."]}, "run_times": {"this_property": ["r²SCAN single point with electric field gradients (10 atoms, 1,960 k-points): 2.6 min on 4 vCPUs (Intel Xeon).", "r²SCAN single point with electric field gradients on a coarser k-mesh as a check (10 atoms, 968 k-points): 2.1 min on 4 vCPUs (Intel Xeon).", "r²SCAN single point (10 atoms, 432 k-points): 43 s on 4 vCPUs (AMD EPYC).", "Together these used 22 vCPU-minutes."]}}